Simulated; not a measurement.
{"formula": "Ag2ZnSnTeS3", "space_group": "Cm", "property": "Pockels effect", "method": {"name": "r²SCAN perturbation theory for χ⁽²⁾, the Raman tensors and the Born charges, and r²SCAN+rVV10 finite displacements for the vibrations at Γ, in a clamped cell at 0 K and at low optical frequency", "program": "The DFT code, with our own scripts for combining those by Veithen, Gonze and Ghosez's formula", "known_error": "The error of these figures isn't known, since our tests against measurement counted no such run."}, "notes": ["Where a cation has a lone pair, as Pb, Bi and Sn can, r²SCAN can greatly overstate the polar distortion, as it did in PbTiO₃ and Sn₂P₂S₆.", "The values leave out spin–orbit coupling.", "The remaining notes are on the crystal's structure and ground state.", "r²SCAN+rVV10 puts Cu's and Ag's filled d levels too high, so such a compound's gap is typically 0.6 to 1.1 eV too narrow, and can close."], "caution": "Some of these results are doubtful; see the notes after them.", "structure": {"cell": {"a": 8.11, "b": 7.781, "c": 7.404, "beta": 123.28}, "sites": [["Ag", "4b", 0, 0.2048, 0], ["Zn", "2a", 0.4929, 0, 0.458], ["Sn", "2a", 0.9841, 0, 0.4739], ["Te", "2a", 0.3864, 0, 0.7382], ["S", "2a", 0.8362, 0, 0.6823], ["S", "4b", 0.372, 0.2468, 0.2395]], "relaxed_in": "r²SCAN+rVV10", "starting_structure": "a calculated one from the Open Quantum Materials Database"}, "values": {"largest_r_pm_per_V": null, "largest_n3r_pm_per_V": null, "largest_n3r_over_the_permittivity_along_the_field_pm_per_V": null}, "ground_state": {"method": "r²SCAN+rVV10", "program": "dft", "energy_above_hull_meV_per_atom": 80, "magnetic_order": "none"}, "notes_on_the_results": {"notes": ["This run failed a check, so its figures are only in these notes, as calculated, and aren't given as values. In r²SCAN+rVV10 the least direct gap is only 0.33 eV, under our limit of 0.7 eV, below which a response of third order depends strongly on the gap, and may not be converged.", "The electrons' response keeps r²SCAN's own gap, which is about 0.4 eV on its k-mesh, though a mesh can miss the band edges. The cell is clamped, as above its acoustic resonances, so the part that a piezoelectric strain adds is left out.", "r in pm/V, with its electrons' and its ions' parts in brackets, and x along a, y along b and z normal to both: r₂₃ = −7.84 (−10.5, +2.63), r₄₂ = −7.68 (−10.1, +2.42), r₁₁ = +5.84 (+6.61, −0.77), r₅₁ = −4.45 (−3.51, −0.94), r₁₃ = −4.12 (−3.56, −0.56), r₃₃ = −4.01 (−3.91, −0.10), and the other independent entries are smaller.", "The largest coefficient for any polarisation of the light and direction of the field is 9.88 pm/V, for light polarised at θ = 52° from z and φ = 83° from x, and a field at θ = 51° from z and φ = 84° from x. The clamped permittivity along that field is 10.9.", "Of that coefficient, taken as positive, the electrons give +12.5 pm/V and the ions −2.66. The ions' largest parts come from the vibrations at 120 cm⁻¹ (−1.36 pm/V, with its kinetic energy 63% on Te and 28% on Ag), 318 cm⁻¹ (+1.05 pm/V, with 93% on S) and 297 cm⁻¹ (−0.69 pm/V, with 81% on S and 16% on Zn).", "The electrons' refractive index n at low frequency is 2.809 for light polarised along b; 2.834 at θ = 84° from z and φ = 180° from x; 2.860 at θ = 6° from z and φ = 0° from x (x lies along a, and z is normal to a and b). A field E changes the refractive index n by −n³rE/2.", "The product n³r reaches 224 pm/V, for about the same light and field as r.", "The ratio of n³r to the clamped permittivity along the field reaches 20.7 pm/V, for light polarised at θ = 52° from z and φ = 84° from x, and a field at θ = 42° from z and φ = 84° from x. There n is 2.829, the clamped permittivity is 10.7, and r is 9.78 pm/V, of which the electrons give +12.4 pm/V and the ions −2.62. The ions' largest parts come from the vibrations at 318 cm⁻¹ (+1.20 pm/V, with its kinetic energy 93% on S) and 120 cm⁻¹ (−1.18 pm/V, with 63% on Te and 28% on Ag)."]}, "run_times": {"this_property": ["r²SCAN DFPT Raman tensors and χ⁽²⁾ with their ground state (8 atoms, 48 k-points, 384-point k-mesh for the density and further k-points of its own for the field's response): 16 min on 16 vCPUs (AMD EPYC).", "r²SCAN+rVV10 finite-difference Γ-point phonons with their ground state (8 atoms, 180 k-points): 2.6 min on 16 vCPUs (AMD EPYC).", "r²SCAN DFPT permittivity and Born charges with their ground state (8 atoms, 180 k-points, further k-points of its own for the field's response): 1.8 min on 16 vCPUs (AMD EPYC).", "Together these used 5.5 vCPU-hours."]}}